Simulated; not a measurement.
{"formula": "Cu2MgO4", "space_group": "I4_1/a", "property": "Bader charges", "method": {"name": "r²SCAN, with Bader's analysis of the density", "program": "our DFT code", "known_error": "In our tests on over 100 crystals, our DFT code's and VASP's mean charges of an element differed by 0.01 e in the median, and by about 0.3 e at most, in perchlorates, where our DFT code's match a calculation with all the electrons."}, "notes": ["A Bader charge is not an oxidation state: in a salt it's usually smaller, and in an alloy it also counts how the atoms share the space.", "Our own script averages the atoms' charges, and gives any maximum of the density on a bond between two like atoms of a non-metal or metalloid to those atoms.", "The remaining notes are on the crystal's structure and ground state.", "In our tests on oxides and fluorides of Cu or Ag that is beyond divalent, the gap in r²SCAN was typically 45 to 65% narrower than HSE06's, which may itself be too wide."], "values": {"mean_charges_e": {"Cu": 1.25, "Mg": 1.78, "O": -1.07}, "mean_basin_volumes_Å3": {"Cu": 8.4, "Mg": 5.0, "O": 11.3}}, "structure": {"origin_choice": 2, "cell": {"a": 5.368, "c": 9.313}, "sites": [["Cu", "8c", 0, 0, 0], ["Mg", "4b", 0, 0.25, 0.625], ["O", "16f", 0.1569, 0.0468, 0.8272]], "relaxed_in": "r²SCAN", "starting_structure": "a calculated one from the Alexandria database"}, "ground_state": {"method": "r²SCAN", "program": "our DFT code", "energy_above_hull_meV_per_atom": 12, "magnetic_order": "none"}, "run_times": {"this_property": ["Our DFT code, r²SCAN single point with Bader charges (14 atoms, 300 k-points): 19 s on 4 vCPUs (AMD EPYC)."]}}